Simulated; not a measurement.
{"series": "Exchange of hydroxide, oxide or water for C₃H₄O₄, to give Hf(IV) with n × malonate, at a net charge of 0", "what_changes": "the number of ligands, n", "about": "These values are gathered from the members' own records, and the series may have further members that aren't given here. A pair of members is compared in the methods that have both. The methods disagree on it if two put it in opposite orders, each by more than any stated margin, and it's otherwise too close to tell if one is within that margin. Signs are counted likewise. A percentage is null where the mean size is within the margin. Agreement between methods doesn't show that they're right.", "quantities": [{"quantity": "log₁₀ K of exchange, with 12 outer waters", "methods_and_checks": ["Single points in def2-TZVPD and SMD water, with any CCSD(T) in a local approximation (DLPNO) and near its basis limit, on B3LYP-D4's structures and vibrations of the lowest forms that a learned potential proposed, at 25 °C. Any CCSD(T) has ωB97M-V's outer waters. All methods share their arrangements, which scatter by about 6 kJ/mol a solute, so small differences between members may be chance. We found too few measured constants of this sort to check it. As a rough guide, this is the check of our binding constants. Against 553 binding constants that were measured, or follow from measured constants, ωB97M-V's values with 12 outer waters were 2.5 powers of ten off on average (50% of their mean size), with a mean error of +1.8."], "members": [{"member": "n = 1", "note": "[Hf(OH)₄(H₂O)₂] + C₃H₄O₄ ⇌ [Hf(C₃H₂O₄)(OH)₂(H₂O)₄].", "ωB97M-V": 9.8, "PBE0-D3(BJ)": 5.7, "r²SCAN-D4": 8.6}, {"member": "n = 2", "note": "[Hf(C₃H₂O₄)(OH)₂(H₂O)₄] + C₃H₄O₄ ⇌ [Hf(C₃H₂O₄)₂(H₂O)₃] + 3 H₂O.", "ωB97M-V": 9.9, "PBE0-D3(BJ)": 13.2, "r²SCAN-D4": 9.7}], "agreement": {"margin": 0.5, "all methods": {"on_each_member's_sign": {"agree": 2, "disagree": 0}, "on_each_pair's_order": {"agree": 0, "disagree": 0, "too_close_to_tell": 1}}, "PBE0-D3(BJ) against ωB97M-V": {"on_each_member's_sign": {"agree": 2, "disagree": 0}, "on_each_pair's_order": {"agree": 0, "disagree": 0, "too_close_to_tell": 1}, "mean_difference": -0.4, "mean_absolute_difference_as_percent_of_the_mean_size": 37.6, "mean_absolute_difference_in_changes_between_members_as_percent_of_their_mean_size": null}, "r²SCAN-D4 against ωB97M-V": {"on_each_member's_sign": {"agree": 2, "disagree": 0}, "on_each_pair's_order": {"agree": 0, "disagree": 0, "too_close_to_tell": 1}, "mean_difference": -0.7, "mean_absolute_difference_as_percent_of_the_mean_size": 7.1, "mean_absolute_difference_in_changes_between_members_as_percent_of_their_mean_size": null}}}, {"quantity": "log₁₀ K of exchange, with no outer waters", "methods_and_checks": ["Single points in def2-TZVPD and SMD water, with any CCSD(T) in a local approximation (DLPNO) and near its basis limit, on B3LYP-D4's structures and vibrations of the lowest forms that a learned potential proposed, at 25 °C. Each species' form was chosen by ωB97M-V, allowing for outer waters, and so needn't be its lowest without them, or in another method. We found too few measured constants of this sort to check it. As a rough guide, this is the check of our binding constants. Against 553 binding constants that were measured, or follow from measured constants, ωB97M-V's values with no outer waters were 9.3 powers of ten off on average (185% of their mean size), with a mean error of +9.3."], "members": [{"member": "n = 1", "note": "[Hf(OH)₄(H₂O)₂] + C₃H₄O₄ ⇌ [Hf(C₃H₂O₄)(OH)₂(H₂O)₃] + H₂O.", "ωB97M-V": 9.3, "PBE0-D3(BJ)": 8.8, "r²SCAN-D4": 9.3, "LC-ωPBE-D3(BJ)": 9.1, "CCSD(T)": 8.7}, {"member": "n = 2", "note": "[Hf(C₃H₂O₄)(OH)₂(H₂O)₃] + C₃H₄O₄ ⇌ [Hf(C₃H₂O₄)₂(H₂O)₃] + 2 H₂O.", "ωB97M-V": 7.1, "PBE0-D3(BJ)": 7.6, "r²SCAN-D4": 6.6, "LC-ωPBE-D3(BJ)": 8.1}], "agreement": {"margin": 0.5, "all methods": {"on_each_member's_sign": {"agree": 2, "disagree": 0}, "on_each_pair's_order": {"agree": 1, "disagree": 0}}, "PBE0-D3(BJ) against ωB97M-V": {"on_each_member's_sign": {"agree": 2, "disagree": 0}, "on_each_pair's_order": {"agree": 1, "disagree": 0}, "mean_difference": 0.0, "mean_absolute_difference_as_percent_of_the_mean_size": 6.1, "mean_absolute_difference_in_changes_between_members_as_percent_of_their_mean_size": 45.5}, "r²SCAN-D4 against ωB97M-V": {"on_each_member's_sign": {"agree": 2, "disagree": 0}, "on_each_pair's_order": {"agree": 1, "disagree": 0}, "mean_difference": -0.25, "mean_absolute_difference_as_percent_of_the_mean_size": 3.0, "mean_absolute_difference_in_changes_between_members_as_percent_of_their_mean_size": 22.7}, "LC-ωPBE-D3(BJ) against ωB97M-V": {"on_each_member's_sign": {"agree": 2, "disagree": 0}, "on_each_pair's_order": {"agree": 1, "disagree": 0}, "mean_difference": 0.4, "mean_absolute_difference_as_percent_of_the_mean_size": 7.3, "mean_absolute_difference_in_changes_between_members_as_percent_of_their_mean_size": 54.5}}}, {"quantity": "the product's shortest bond from the centre to that ligand, in Å", "methods_and_checks": ["B3LYP-D4 in C-PCM water, with no outer waters. Each species' form was chosen by ωB97M-V, allowing for outer waters, and so needn't be its lowest without them, or in another method."], "members": [{"member": "n = 1", "note": "In [Hf(C₃H₂O₄)(OH)₂(H₂O)₃].", "B3LYP-D4": 2.145}, {"member": "n = 2", "note": "In [Hf(C₃H₂O₄)₂(H₂O)₃].", "B3LYP-D4": 2.064}]}]}